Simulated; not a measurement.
{"formula": "ZnSiP2", "space_group": "I-42d", "property": "relaxed structure and ground state", "method": {"name": "PBE+D3", "program": "dft", "in_general": "The crystal is relaxed with density functional theory in a plane-wave PAW code, using PBE+D3, with spin. That is PBE, a GGA functional, with the D3(BJ) correction for dispersion forces. DFT starts from a learned potential's guess (PET-MAD or PET-OMat) where that lies near the starting structure, and from the starting structure too where the guess goes far. A few collinear magnetic orders are tried wherever a moment survives, and the relaxation keeps the starting symmetry unless such an order lowers it. All this is at 0 K, for perfectly ordered crystals, without zero-point energy, spin–orbit coupling or a Hubbard U."}, "values": {"volume_Å3_per_atom": 18.65, "density_g_per_cm3": 3.46, "formation_energy_eV_per_atom": -0.319, "band_gap_eV": 1.27, "least_direct_gap_eV": 1.27, "magnetic_order": "none"}, "structure": {"cell": {"a": 5.353, "c": 10.416}, "sites": [["Zn", "4a", 0, 0, 0], ["Si", "4b", 0, 0, 0.5], ["P", "8d", 0.2662, 0.25, 0.125]], "relaxed_in": "PBE+D3", "starting_structure": "a calculated one from the Open Quantum Materials Database", "before_relaxation": {"space_group": "I-42d", "cell": {"a": 5.412, "c": 10.493}, "sites": [["Zn", "4a", 0, 0, 0], ["Si", "4b", 0, 0, 0.5], ["P", "8d", 0.2675, 0.25, 0.125]]}}, "notes_on_the_results": {"notes": ["Relaxed ZnSiP₂: space group I-42d, 8 atoms in the primitive cell, 18.65 Å³ per atom, 3.46 g/cm³", "Neighbours: Zn has 4 P at 2.35 Å [ZnP₄ tetrahedron]. Si has 4 P at 2.25 Å [SiP₄ tetrahedron]. P has 2 Si at 2.25 Å and 2 Zn at 2.35 Å. The shortest Zn–Zn distance is 3.73 Å, Zn–Si 3.73 Å and Si–Si 3.73 Å.", "Formation energy: −0.319 eV per atom, from hcp Zn (space group P6_3/mmc), Si (space group Fd-3m) and black P (space group Cmce; measured enthalpies start from red P or else from white P, which lies higher).", "Magnetism: no moments survive from a start with parallel spins.", "Band gap (PBE+D3): 1.27 eV, direct, at Γ."]}, "run_times": {"this_calculation": ["PBE+D3 single point, 2 runs (8 atoms): 3 s (245 k-points) and 4 s (75 k-points, spin-polarised) on 4 vCPUs (AMD EPYC).", "PBE+D3 relaxation (8 atoms, 75 k-points, 4 steps): 4 s on 4 vCPUs (AMD EPYC).", "PBE+D3 single point with band energies, 2 runs (8 atoms, 75 k-points): 2 s (bands at 11 k-points) and 12 s (bands at 61 k-points) on 4 vCPUs.", "s-dftd3, D3 dispersion energies at several volumes (8 atoms): 2 s on 4 vCPUs (AMD EPYC).", "Together these used 1.8 vCPU-minutes."]}}